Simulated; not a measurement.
{"formula": "Y3Se2S", "space_group": "P-3m1", "property": "optical response and colour of a metal", "method": {"name": "r²SCAN", "program": "dft", "known_error": "In our tests on 21 metals, its reflectance near 633 nm missed the measured one by 4 percentage points in the median, but by 19 to 28 in copper, TiN and AuAl₂, and in an earlier test by 38 in VN."}, "notes": ["The spectrum is that of independent particles, without local fields or spin–orbit coupling. The free electrons' damping isn't calculated, but taken as 0.1 eV. The transitions between bands are smeared by 0.1 eV, and their lifetimes, which would smooth peaks and dips, are left out.", "A reflectance is a flat surface's at normal incidence, and the colour is that of its mirror reflection in daylight. They and ε are means over polarisations. The film is free-standing and has that mean ε, and the sunlight is AM1.5G. The sphere is far smaller than the wavelength, and a value for a range is a mean over photon energy.", "The lowest plasmon is taken as the first energy at which ε₁ rises through zero with an ε₂ under 2, or under 5 if that zero is sharp. The strongest peak of energy loss can lie far higher."], "values": {"unscreened_plasma_energy_of_free_electrons_eV": 5.56, "least_unscreened_plasma_energy_over_polarisations_eV": 5.45, "polarisation_of_plasmon_and_onset": "none, as they are those of the mean ε", "lowest_plasmon_eV": 2.87, "interband_onset_eV": null, "width_of_clear_window_above_plasmon_eV": 0.0, "reflectance_percent": {"450 nm": 25, "550 nm": 62, "633 nm": 77, "650 nm": 79}, "permittivity_at_633_nm": {"ε1": -5.9, "ε2": 2.3}, "interband_ε2": {"0.5 eV": 39, "0.75 eV": 12, "1 eV": 5.4, "1.25 eV": 3.6, "1.5 eV": 2.6, "2 eV": 1.9, "3 eV": 1.5, "5 eV": 4.9}, "plasmonic_quality_−ε1/ε2_at_633_nm": 2.6, "colour_CIELAB": {"L*": 83, "a*": 1, "b*": 40, "C*": 40}, "sunlight_absorbed_by_an_opaque_piece_percent": 28, "daylight_through_a_10_nm_film_percent": 76, "width_of_hyperbolic_range_eV": 0.0, "absorption_of_a_small_sphere_in_water_um2_per_um3": {"400 to 700 nm": 57, "700 to 1350 nm": 4.1}, "mean_interband_ε2_from_800_to_2500_nm": 9.0}, "structure": {"cell": {"a": 4.008, "c": 9.893}, "sites": [["Y", "1a", 0, 0, 0], ["Y", "2d", "1/3", "2/3", 0.3479], ["Se", "2d", "1/3", "2/3", 0.8282], ["S", "1b", 0, 0, 0.5]], "relaxed_in": "r²SCAN", "starting_structure": "a calculated one from the Open Quantum Materials Database"}, "ground_state": {"method": "r²SCAN", "program": "dft", "energy_above_hull_meV_per_atom": 16, "magnetic_order": "none"}, "notes_on_the_results": {"notes": ["The free electrons' plasma energy is 5.56 eV (5.6 across c and 5.5 along c). With the transitions between bands, the lowest plasmon lies at 2.87 eV, where the mean ε₁ rises through zero and ε₂, with the free electrons' part, is 1.8. By axis, the lowest plasmons are: 2.88 eV across c and none under 8 eV (a zero at 2.82 eV is too damped) along c.", "Up to 8 eV, the mean ε₂ of the transitions between bands has a local peak of 8.1 at 6.3 eV. It is already over 1 at 0.3 eV, the lowest energy that is looked at, so no onset is given. But it falls under 1 higher up. Counting only energies below 5 eV, it stays there longest from 3.45 eV, and that stretch ends at 3.84 eV. It is over 1 at the plasmon, so no clear window, in which it would stay under 1, opens there.", "At 633 nm, depending on the polarisation, it reflects 80% across c and 73% along c, a contrast of 7 points.", "Between 0.5 and 5 eV, a small sphere of it in water absorbs with its most prominent peak at 2.23 eV, where its cross-section for each volume is 115 μm² per μm³ and ε is −3.4 + 1.9i for the polarisation that absorbs most. The sphere's plasmon needs ε₁ near −3.5 and a small ε₂.", "From 7.68 eV to 7.82 eV, ε₁ is negative for one polarisation and positive for another, and that is the widest of several such stretches. But to count as hyperbolic it has to be larger in size than ε₂ in both, and no such range is 0.05 eV wide. Within that stretch it comes nearest at 7.76 eV, where ε is 0.26 + 7.0i across c and −0.24 + 7.1i along c."]}, "run_times": {"this_property": ["r²SCAN single point with independent-particle optics (6 atoms, 605 k-points, 92 bands, k·p interpolation between the k-points): 55 s on 4 vCPUs (AMD EPYC)."]}}